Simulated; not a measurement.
{"formula": "Li2TlReCl8", "space_group": "P-1", "property": "relaxed structure and formation energy", "method": {"name": "r²SCAN+rVV10", "program": "our DFT code"}, "notes": ["The values with spin–orbit coupling rest on a further run, with no atom moved and the spins started along c. All the others leave it out. In our tests on six compounds, our DFT code and VASP differed by 0.01 eV per atom on average in the coupling's effect on the formation energy.", "The hull is built from a list of measured and predicted phases of these elements, in the same method. Most of those were relaxed by a learned potential and then loosely by DFT, which in a few left the potential's cell as it was.", "In our tests the cohesive energies of 22 transition metals missed by 0.4 eV per atom on average, and a compound carries its elements' errors in proportion.", "Without spin–orbit coupling, which lowers free atoms of Tl, Pb, Bi and Po, the cohesive energy is too high.", "A label such as Cl1 counts that element's sites, in the structure's order.", "The formation energy is relative to bcc Li, hcp Tl, hcp Re and Cl₂ molecules.", "Our list of phases has no other structure of this formula, so none was compared.", "Without a U, the gap in r²SCAN+rVV10 of a compound with moments on an open d shell can be several times too narrow.", "The magnetic orders were compared without spin–orbit coupling, which is strong on Re, and can change which is lowest.", "r²SCAN+rVV10 can choose the wrong magnetic order, or give one to a crystal that really has none."], "caution": "Some of these results are doubtful; see the notes after them.", "structure": {"cell": {"a": 6.209, "b": 6.256, "c": 8.06, "alpha": 68.93, "beta": 88.89, "gamma": 79.22}, "sites": [["Li", "2i", 0.4697, 0.3206, 0.192], ["Tl", "1a", 0, 0, 0], ["Re", "1b", 0, 0, 0.5], ["Cl", "2i", 0.0842, 0.2638, 0.2227], ["Cl", "2i", 0.1288, 0.2127, 0.6492], ["Cl", "2i", 0.35, 0.7667, 0.5276], ["Cl", "2i", 0.4205, 0.7292, 0.0725]], "relaxed_in": "r²SCAN+rVV10", "before_relaxation": {"source": "a calculated one from the Alexandria database", "space_group": "P-1", "cell": {"a": 6.268, "b": 6.904, "c": 8.642, "alpha": 66.83, "beta": 89.61, "gamma": 82.29}, "sites": [["Li", "2i", 0.4819, 0.3436, 0.1781], ["Tl", "1a", 0, 0, 0], ["Re", "1b", 0, 0, 0.5], ["Cl", "2i", 0.1071, 0.2309, 0.2366], ["Cl", "2i", 0.1374, 0.1949, 0.6313], ["Cl", "2i", 0.3331, 0.7798, 0.5446], ["Cl", "2i", 0.4244, 0.7154, 0.0622]]}}, "values": {"formation_energy_eV_per_atom": -1.31, "energy_above_hull_meV_per_atom": 69, "cohesive_energy_eV_per_atom": 3.32, "band_gap_eV": 0.25, "gap_is_direct": false, "least_direct_gap_eV": 0.54, "density_g_per_cm3": 3.99, "volume_Å3_per_atom": 23.88, "magnetic_order": "ferromagnetic", "kind_of_order_is_decided_in_this_method": false, "net_moment_μB_per_formula_unit": 2.0, "formation_energy_with_spin_orbit_eV_per_atom": -1.293, "band_gap_with_spin_orbit_eV": 0.23, "dimensions_of_bonding": 3, "is_polar": false, "nearest_neighbours_Å": {"Li–Cl": 2.33, "Re–Cl": 2.33, "Tl–Cl": 2.78}, "neighbours": {"Li": "4 Cl at 2.33 to 2.48 Å [LiCl₄, with angles of 95 to 134°]", "Tl": "6 Cl (2 at 2.78, 2 at 2.83 and 2 at 2.95 Å) [TlCl₆ octahedron, angles 70 to 110°]", "Re": "6 Cl (2 at 2.33, 2 at 2.35 and 2 at 2.37 Å) [ReCl₆ octahedron]", "Cl1": "1 Re at 2.37 Å, 1 Li at 2.48 Å and 1 Tl at 2.95 Å", "Cl2": "1 Re at 2.33 Å and 1 Tl at 2.83 Å (Re–Cl–Tl 102°)", "Cl3": "1 Re at 2.35 Å and 1 Li at 2.38 Å", "Cl4": "2 Li at 2.33 and 2.35 Å (85° apart) and 1 Tl at 2.78 Å"}, "shortest_distances_of_other_pairs_Å": {"Li–Li": 3.17, "Li–Re": 3.91}, "lowest_mixture_of_other_formulas": [{"formula": "Tl2ReCl6", "space_group": "Fm-3m", "share_of_atoms": 0.375, "formation_energy_eV_per_atom": -1.159, "structure_is_from": "Alexandria"}, {"formula": "LiCl", "space_group": "Fm-3m", "share_of_atoms": 0.333, "formation_energy_eV_per_atom": -2.126, "structure_is_from": "the Materials Project"}, {"formula": "ReCl6", "space_group": "R-3", "share_of_atoms": 0.292, "formation_energy_eV_per_atom": -0.808, "structure_is_from": "the Materials Project"}], "energy_above_that_mixture_meV_per_atom": 69}, "notes_on_the_results": {"notes": ["DFT reaches this structure both by itself and after a learned potential has taken the relaxation's first steps. No distortion of lower symmetry was looked for, except any that an order of spins or orbitals brings, so the crystal may be unstable against one.", "Through its 4 Cl, Li shares an edge with 1 Li, and corners with 3 Tl and 2 Re. Through its 6 Cl, Tl shares edges with 2 Re, and corners with 6 Li. Through its 6 Cl, Re shares edges with 2 Tl, and corners with 4 Li.", "The magnetic order is undecided, since the lowest states are too close to rank with confidence.", "The band gap runs from the top of the valence bands at the zone-boundary point k = (0.5, 0, −0.5) in the minority spin to the bottom of the conduction bands at a point near k = (0.29, 0.35, 0.5) in the other. The least direct gap within one spin lies at the zone-boundary point k = (0.5, 0.5, 0.5). Here k is in the reciprocal axes of the conventional cell.", "Spin–orbit coupling changes the gap by at most a third, and on average narrows the direct gaps by under a third of the least one, so the bands are taken not to be inverted by it."], "on_the_method": {"known_error": "On compounds with a large volume per atom in our tests, it missed measured formation enthalpies by 0.06 eV per atom and volumes by 1.7% on average. Its competing phases and elements may have used any of our builds. Put on one zero, their energies agreed within 0.13 meV per atom in nine of ten, but about one magnetic run in fifty ended in another state."}}, "run_times": {"relaxation_and_ground_state": ["The learned potential PET-MAD, first guess at the structure, which DFT may not use (12 atoms): 10 s on 4 vCPUs (Intel Xeon).", "Our DFT code, r²SCAN+rVV10 single point, 27 runs (spin-polarised): from 8 s (12 atoms, 48 k-points, light settings) to 2.6 min (48 atoms, 48 k-points) on 16 vCPUs (Intel Xeon), summing to 9.2 min.", "Our DFT code, r²SCAN+rVV10 single point (12 atoms, 48 k-points, light settings): 18 s on 4 vCPUs (Intel Xeon).", "Our DFT code, r²SCAN+rVV10 relaxation, 4 runs (12 atoms, spin-polarised): from 10 s (45 k-points, 2 steps) to 66 s (144 k-points, 12 steps) on 16 vCPUs (Intel Xeon), summing to 1.9 min.", "Our DFT code, r²SCAN+rVV10 single point with band energies, 3 runs (12 atoms, spin-polarised): from 15 s (48 k-points, bands at 16 k-points) to 28 s (192 k-points, bands at 266 k-points) on 16 vCPUs (Intel Xeon), summing to 70 s.", "Our DFT code, r²SCAN+rVV10+SOC single point with band energies, 2 runs (12 atoms, 48 k-points): 25 s (bands at 16 k-points) and 32 s (with a search for the band edges over many further k-points) on 16 vCPUs (Intel Xeon).", "Together these used 3.6 vCPU-hours."]}}